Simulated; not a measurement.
{"material": "amorphous As₁₈Ge₉Te₇₃", "family": "selector and phase-change alloys", "design": {"base": "Te", "second": "As", "second_percent": 18, "third": "Ge", "third_percent": 9, "fourth": null, "fourth_percent": 0}, "nominal_atomic_percent": {"As": 18.0, "Ge": 9.0, "Te": 73.0}, "method": "A learned potential (a NEP) cooled 6 melts of about 100 atoms (starting temperature 1200 K) at 0.7 K/ps, under 0.3 GPa, and another, PET-MAD, annealed them. r²SCAN+rVV10 then relaxed each glass's atoms and volume at 0 K. The melts were cooled under a load, which was chosen to bring six trial glasses near their measured densities. So fast a quench leaves more disorder than a real glass has, and the composition may really crystallise or unmix. VASP then calculated the cells in r²SCAN+rVV10 at one k-point, without spin. A cell counts as relaxed if no force is over 0.15 eV/Å. A learned potential proposes how the ions follow a strain or a field, and directions in which it slides are pinned. That can leave one cell's modulus a fifth too high. The moduli are Voigt's averages, an upper bound. Neighbours are counted within 0.4 Å of the sum of their covalent radii but not across four-membered rings, and their means are over the atoms. The mean bond length averages each kind of bond's median. The formation energy is from the elements' crystals and molecules, whose runs had their own cutoff and k-meshes, with no correction. The electrons' responses are plain r²SCAN's. The spectrum is of independent electrons on a finer mesh, with the empty bands raised by HSE06's shift. Tauc's line is fitted where α is 100,000 to 400,000 per cm. The index is at 1550 nm, from that spectrum alone. The index leaves out the defects' absorption, below the Tauc gap or under 0.25 eV in r²SCAN. A nearly gapless cell's index can be a fifth from the others'.", "check_against_measurements": {"summary": "Against measurements on chalcogenide films and glasses, this method's mean error, and its root-mean-square error in a change, were: density 3% low and 4% (32 cases, and 1 with no value); Young's modulus 14% low and 20% (32 cases); index 7% high and 11% (18 cases); dielectric constant κ 4% high and 24% (8 cases, and 2 with no value); Tauc gap 22% low and 29% (27 cases). Over amorphous materials of all sorts, they were 1% high and 2% for 50 bond lengths, and 1% high and 13% for 53 coordination numbers. Between like materials the Tauc gap did no better than predicting no change. There were too few cases to judge dielectric constant κ. No formation energy or thermal conductivity was compared.", "properties": {"density": {"bar": "met", "least_change_taken_as_resolved": "10%"}, "Young's modulus": {"bar": "missed, with an error in a change of 20%, against a bar of 13% and 44% for predicting no change", "least_change_taken_as_resolved": "22%"}, "refractive index": {"bar": "missed, with an error in a change of 11%, against a bar of 3.5% and 22% for predicting no change", "least_change_taken_as_resolved": "13%"}, "mean bond length": {"bar": "missed, with an error in a change of 2.7% among films, against a bar of 2% and 22% for predicting no change", "least_change_taken_as_resolved": "4%"}, "mean coordination number": {"bar": "missed, with an error in a change of 13% (15% among films), against a bar of 10% and 69% for predicting no change", "least_change_taken_as_resolved": "17%"}}, "failed": {"Tauc gap, between like materials": "an error in a change of 29%, against a bar of 9% and 24% for predicting no change"}}, "remarks": ["Tauc's line is fitted to the cells' mean r²SCAN spectrum of independent electrons, raised by that much, where α is 100,000 to 400,000 cm⁻¹."], "density_g_per_cm3": {"mean": 5.441, "standard_error": 0.035, "cells": 6}, "youngs_modulus_gpa": {"mean": 19.681, "standard_error": 0.845, "cells": 6}, "refractive_index": {"mean": 4.477, "standard_error": 0.15, "cells": 4}, "tauc_gap_ev": {"mean": 0.671, "standard_error": 0.073, "cells": 4}, "mean_coordination": {"mean": 2.44, "standard_error": 0.02, "cells": 6}, "mean_bond_length_angstrom": {"mean": 2.698, "standard_error": 0.003, "cells": 6}, "formation_energy_ev_per_atom": {"mean": 0.098, "standard_error": 0.002, "cells": 6}, "reuss_lower_bound_on_youngs_modulus_gpa": 18.291, "neighbours": {"As": {"As": {"number": 0.63, "median_distance_angstrom": 2.506}, "Ge": {"number": 0.222, "median_distance_angstrom": 2.479}, "Te": {"number": 2.167, "median_distance_angstrom": 2.652}}, "Ge": {"As": {"number": 0.444, "median_distance_angstrom": 2.479}, "Ge": {"number": 0.037, "median_distance_angstrom": 2.495}, "Te": {"number": 3.444, "median_distance_angstrom": 2.632}}, "Te": {"As": {"number": 0.534, "median_distance_angstrom": 2.652}, "Ge": {"number": 0.425, "median_distance_angstrom": 2.632}, "Te": {"number": 1.155, "median_distance_angstrom": 2.837}}}, "spectrum": {"note": "Near and below the gap it includes the defect states that so fast a quench leaves.", "photon_energy_ev": [0.2, 0.7, 1.2, 1.7, 2.2, 2.7, 3.2, 3.7], "epsilon_2": [0.0, 4.281, 7.87, 14.005, 16.502, 16.492, 14.22, 11.946]}, "notes_on_the_results": {"remarks": ["Cell 2 gave no response to a field. Its gap in r²SCAN is under 0.25 eV, which is too narrow for a finite field.", "Cell 3 gave no response to a field. Its gap in r²SCAN is under 0.25 eV, which is too narrow for a finite field.", "Cell 4 gave no response to a field. Its gap in r²SCAN is under 0.25 eV, which is too narrow for a finite field.", "HSE06's highest filled and lowest empty levels at Γ, which may be a defect's, lie 1.11, 0.22, 0.41, 0.54 eV apart in the cells. It puts the six levels on each side of the gap 0.32 eV further apart, on average, than r²SCAN does.", "The cells' own indices are 4.250, 4.421, 4.342, 4.907, and those cells' mean density is 5.397 g/cm³.", "These cells' mean spectrum absorbs at the index's wavelength (α is about 40,000 cm⁻¹), so that figure is the real part."]}, "run_times": ["melt and quench on a learned NEP in LAMMPS, and an anneal on PET-MAD-S 1.6, 6 runs (100 atoms): 791 to 988 s each on 4 vCPUs (AMD EPYC).", "r²SCAN+rVV10 relaxation in VASP, 6 runs (100 atoms): 1,213 to 2,040 s each on 16 vCPUs (AMD EPYC, Intel Xeon).", "r²SCAN response to a field in VASP (100 atoms): 2,046 s on 16 vCPUs (Intel Xeon).", "r²SCAN+rVV10 force constants in VASP (100 atoms): 741 s on 16 vCPUs (Intel Xeon).", "r²SCAN+rVV10 elastic constants in VASP, 6 runs (100 atoms): 768 to 2,033 s each on 16 vCPUs (AMD EPYC, Intel Xeon).", "HSE06 levels in VASP, 4 runs (100 atoms): 177 to 304 s each on 16 vCPUs (AMD EPYC, Intel Xeon).", "r²SCAN optical spectrum in VASP, 4 runs (100 atoms): 569 to 805 s each on 16 vCPUs (AMD EPYC, Intel Xeon).", "r²SCAN response to a field in VASP, with no result, 3 runs: 109 to 120 s each on 16 vCPUs (AMD EPYC, Intel Xeon)."]}